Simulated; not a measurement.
{"material": "PdBi₂ on AlP(001)", "family": "metallic compounds on III–V and II–VI semiconductors", "design": {"semiconductor": "AlP", "face": "(001)", "contact": "PdBi2"}, "name": "PdBi₂ on AlP(001)", "semiconductor": "AlP", "semiconductor_face": "(001)", "contact": "PdBi2", "contact_structure": "relaxed from COD 9012855", "contact_space_group": "C2/m", "spin": "none, so any magnetic order is left out", "terminating_element": null, "segregated_element": null, "method": "Periodic cells of alternating semiconductor and contact, each with two interfaces and its own orientation of the contact, which takes the strain. The learned potential PET-MAD chose each cell's endings and arrangement. Our DFT code then relaxed all but the semiconductor's middle in r²SCAN (PAW, 480 eV). A barrier joins r²SCAN's Fermi level to the bulk's HSE06 band edges through the electrostatic potential in that middle, with spin–orbit coupling in the valence edge. It and the interface energy are means of the cell's two interfaces. The interface energy is against the bulk semiconductor and the strained contact, whose strain energy is the learned potential's, at the chemical potentials given, which are in the middle of any range that is left free, and against the pure element for any added atoms. That with no reservoir has each cell at the potentials that favour it least, of those that the two crystals allow. A relaxation has settled once its forces are under 0.12 eV/Å and the next step promises under 0.03 eV, or once they are under 0.35 eV/Å and two steps have gained under 0.03 eV.", "check_against_measurements": {"summary": "This method failed its comparison with measurements on such contacts. Against 47 published barriers of cleanly laid contacts on III–V crystals, nearly all pure metals and two on an antimony-covered face, it was 0.30 eV off (root mean square), and 0.19 eV too low on average. The difference between two contacts on one crystal was 0.22 eV off, which is worse than the 0.17 eV of predicting none, though the difference between two semiconductors under one metal did beat that. These compounds, the ordered alloys and interface energies are unchecked. So these values are this method's, and aren't known to be a real contact's.", "properties": {}}, "notes": ["every interface is clean and at 0 K; the search lets the outer 3 to 4 Å of each crystal mix, which for a reactive metal can take up most or all of the contact, as that may be only 11 Å thick", "the search is short and can miss the lowest arrangement, and the barriers have no image lowering or band bending", "the k-mesh is shifted to leave out the zone's centre, so states at a band's very edge aren't sampled; a negative barrier means that the Fermi level lies in the band, and its size is rough", "VASP supplied the band edges' small steps from the k-mesh to the true extrema, and the spin–orbit shift"], "electron_barrier_eV": 0.74, "hole_barrier_eV": 1.51, "hse06_band_gap_eV": 2.26, "interface_energy_J_per_m2": 0.89, "interface_energy_with_no_reservoir_J_per_m2": 1.41, "values_are": "means over the cells", "cells_without_a_result": 0, "barrier_standard_error_eV": 0.07, "barrier_standard_error_is": "from the 0.14 eV by which such a contact's cells usually scatter", "chemical_potentials_against_the_elements_eV": {"Al": -0.75, "P": -0.75, "Pd": -0.3, "Bi": -0.15}, "cells": [{"contact_face": "(100)", "contact_strains_percent": [-4.3, -4.6], "area_angstrom2": 89.8, "formula": "Al60Bi32P54Pd27", "electron_barrier_eV": 0.74, "hole_barrier_eV": 1.52, "interface_energy_J_per_m2": 0.75, "rough_electron_barriers_at_the_semiconductors_upper_and_lower_faces_from_the_field_in_its_middle_eV": [0.79, 0.68], "k_mesh": [6, 2, 1], "largest_force_eV_per_angstrom": 0.077, "relaxation_settled": true, "thickest_mixed_layer_angstrom": 1.4, "contact_atoms": 59, "contact_atoms_over_3.6_angstrom_from_the_semiconductors": 30, "structure_from_the_learned_potential": {"lattice_angstrom": [[3.869, 3.869, 0.0], [-11.608, 11.608, 0.0], [3.055, -2.046, 41.308]], "species": ["Bi", "Bi", "Bi", "Bi", "Bi", "Bi", "Bi", "Bi", "Pd", "Pd", "Pd", "Pd", "Pd", "Pd", "Al", "Al", "Pd", "Al", "Pd", "Pd", "Al", "Al", "Al", "P", "P", "P", "Pd", "P", "P", "P", "Al", "Al", "Al", "Al", "Al", "Al", "P", "P", "P", "P", "P", "P", "Al", "Al", "Al", "Al", "Al", "Al", "P", "P", "P", "P", "P", "P", "Al", "Al", "Al", "Al", "Al", "Al", "P", "P", "P", "P", "P", "P", "Al", "Al", "Al", "Al", "Al", "Al", "P", "P", "P", "P", "P", "P", "Al", "Al", "Al", "Al", "Al", "Al", "P", "P", "P", "P", "P", "P", "Al", "Al", "Al", "Al", "Al", "Al", "P", "P", "P", "P", "P", "P", "Al", "Al", "Al", "Al", "Al", "Al", "P", "P", "P", "P", "P", "P", "Al", "Al", "Al", "Al", "Al", "Al", "P", "P", "P", "P", "P", "P", "Al", "Al", "Pd", "Al", "Al", "Pd", "Al", "Al", "Pd", "Pd", "Pd", "Pd", "Pd", "Pd", "Bi", "Pd", "Bi", "Bi", "Bi", "Bi", "Bi", "Bi", "Bi", "Bi", "Bi", "Bi", "Bi", "Bi", "Bi", "Bi", "Bi", "Pd", "Pd", "Pd", "Pd", "Pd", "Pd", "Pd", "Pd", "Bi", "Bi", "Bi", "Bi", "Bi", "Bi", "Bi", "Bi"], "cartesian_positions_angstrom": [[-2.593, 5.134, -16.178], [-8.242, 10.604, -15.727], [0.324, 2.148, -15.297], [0.827, 5.788, -14.582], [-7.73, 13.823, -14.537], [-1.925, 8.498, -14.495], [-5.2, 11.456, -14.232], [-5.785, 8.077, -13.846], [-1.349, 4.105, -13.871], [-3.551, 6.279, -13.832], [-9.74, 11.956, -13.656], [1.724, 3.533, -13.284], [-1.109, 6.695, -12.42], [-6.05, 13.26, -12.198], [-3.188, 4.517, -12.043], [-11.499, 11.688, -11.954], [-5.6, 5.764, -11.905], [-8.077, 11.639, -11.867], [-5.915, 10.258, -11.84], [-2.05, 2.247, -11.86], [-7.621, 7.776, -11.667], [-3.422, 7.614, -11.666], [-0.194, 4.006, -11.686], [-3.805, 9.622, -10.366], [-7.811, 9.711, -10.32], [-7.802, 13.53, -10.348], [1.985, 3.658, -10.428], [0.045, 1.905, -10.34], [-0.12, 5.921, -10.29], [-3.77, 5.842, -10.127], [-5.81, 9.691, -8.974], [-5.893, 13.517, -8.94], [-1.964, 2.023, -8.973], [-5.783, 5.8, -8.887], [-1.881, 5.839, -8.768], [-9.691, 13.427, -8.79], [1.918, 3.888, -7.573], [-5.794, 11.595, -7.57], [-5.804, 7.767, -7.576], [-9.681, 11.518, -7.489], [-1.92, 3.862, -7.498], [-1.931, 7.783, -7.466], [-3.861, 11.61, -6.171], [-7.714, 11.596, -6.15], [-3.856, 3.876, -6.13], [-3.888, 7.745, -6.148], [-0.035, 0.001, -6.149], [0.013, 3.866, -6.147], [-7.738, 9.673, -4.788], [-7.738, 13.542, -4.788], [-3.869, 5.804, -4.788], [-3.869, 9.673, -4.788], [0.0, 1.935, -4.788], [0.0, 5.804, -4.788], [-1.935, 9.673, -3.42], [-5.804, 9.673, -3.42], [1.935, 5.804, -3.42], [-1.935, 5.804, -3.42], [-5.804, 13.542, -3.42], [-9.673, 13.542, -3.42], [-5.804, 7.738, -2.052], [-5.804, 11.608, -2.052], [-1.935, 3.869, -2.052], [-1.935, 7.738, -2.052], [-9.673, 11.608, -2.052], [1.935, 3.869, -2.052], [-3.869, 3.869, -0.684], [-3.869, 7.738, -0.684], [0.0, 0.0, -0.684], [0.0, 3.869, -0.684], [-7.738, 7.738, -0.684], [-7.738, 11.608, -0.684], [-3.869, 5.804, 0.684], [-3.869, 9.673, 0.684], [0.0, 1.935, 0.684], [0.0, 5.804, 0.684], [-7.738, 9.673, 0.684], [-7.738, 13.542, 0.684], [1.935, 5.804, 2.052], [-1.935, 5.804, 2.052], [-5.804, 13.542, 2.052], [1.935, 1.935, 2.052], [-5.804, 5.804, 2.052], [-5.804, 9.673, 2.052], [-1.935, 3.869, 3.42], [-1.935, 7.738, 3.42], [-9.673, 11.608, 3.42], [1.935, 3.869, 3.42], [-5.804, 7.738, 3.42], [-5.804, 11.608, 3.42], [0.0, 0.0, 4.788], [0.0, 3.869, 4.788], [-7.738, 7.738, 4.788], [-7.738, 11.608, 4.788], [-3.869, 3.869, 4.788], [-3.869, 7.738, 4.788], [-0.012, 1.938, 6.167], [0.005, 5.802, 6.166], [-7.742, 9.678, 6.16], [-7.742, 13.543, 6.162], [-3.854, 5.798, 6.164], [-3.874, 9.67, 6.158], [-1.931, 9.643, 7.504], [-9.675, 9.685, 7.522], [1.927, 1.95, 7.52], [-5.808, 9.687, 7.522], [-1.918, 5.783, 7.54], [-1.942, 1.941, 7.548], [-5.817, 7.718, 8.844], [-9.703, 11.624, 8.894], [-1.907, 7.721, 8.903], [1.938, 3.869, 8.916], [-5.795, 11.627, 8.903], [-1.934, 3.866, 8.954], [-3.888, 7.686, 10.168], [-7.758, 11.68, 10.214], [-7.705, 7.753, 10.244], [0.021, 3.816, 10.291], [-0.008, 0.026, 10.3], [-0.006, 7.71, 10.324], [-3.926, 9.582, 11.551], [-7.708, 9.755, 11.564], [0.054, 5.728, 11.667], [-3.91, 5.858, 11.667], [-7.797, 13.566, 11.678], [0.006, 1.917, 11.748], [-5.787, 13.401, 12.897], [-1.904, 5.796, 13.035], [-7.549, 7.725, 13.025], [-5.816, 9.956, 13.07], [-2.154, 9.39, 13.152], [-3.773, 3.86, 13.17], [1.948, 2.091, 13.194], [-1.908, 1.971, 13.209], [-4.579, 7.598, 13.378], [-11.193, 11.691, 13.692], [-5.971, 11.855, 14.773], [-2.092, 7.544, 14.868], [-1.541, 4.017, 14.851], [1.704, 3.918, 14.844], [-8.744, 10.979, 15.183], [-4.043, 9.74, 15.155], [-3.892, 5.545, 15.569], [-6.429, 8.206, 15.532], [0.2, 6.037, 15.921], [-0.017, 1.936, 15.913], [-7.866, 13.921, 16.06], [-3.041, 8.514, 17.398], [-5.508, 11.052, 17.454], [-4.894, 6.43, 19.081], [-7.59, 9.185, 19.179], [-10.396, 12.028, 19.053], [-1.748, 3.432, 18.811], [-4.302, 9.77, 20.365], [-7.085, 12.668, 20.106], [1.787, 3.985, 19.581], [-1.215, 6.811, 19.743], [-6.121, 7.859, 21.2], [-8.893, 10.732, 21.127], [-0.043, 2.232, 20.808], [-3.17, 5.03, 20.766], [-1.975, 8.88, 21.613], [-5.012, 11.938, 21.975], [-7.81, 14.974, 21.548], [1.061, 6.134, 21.264], [-3.791, 7.026, 22.702], [-6.812, 10.043, 22.988], [-9.59, 13.039, 22.572], [-0.94, 4.431, 22.342], [-3.242, 10.51, 23.65], [-6.378, 13.668, 23.753], [2.49, 4.972, 23.41], [-0.197, 7.608, 23.369]]}, "structure_relaxed_in_r2scan": {"lattice_angstrom": [[3.869, 3.869, 0.0], [-11.608, 11.608, 0.0], [3.058, -2.169, 41.26]], "species": ["Bi", "Bi", "Bi", "Bi", "Bi", "Bi", "Bi", "Bi", "Pd", "Pd", "Pd", "Pd", "Pd", "Pd", "Al", "Al", "Pd", "Al", "Pd", "Pd", "Al", "Al", "Al", "P", "P", "P", "Pd", "P", "P", "P", "Al", "Al", "Al", "Al", "Al", "Al", "P", "P", "P", "P", "P", "P", "Al", "Al", "Al", "Al", "Al", "Al", "P", "P", "P", "P", "P", "P", "Al", "Al", "Al", "Al", "Al", "Al", "P", "P", "P", "P", "P", "P", "Al", "Al", "Al", "Al", "Al", "Al", "P", "P", "P", "P", "P", "P", "Al", "Al", "Al", "Al", "Al", "Al", "P", "P", "P", "P", "P", "P", "Al", "Al", "Al", "Al", "Al", "Al", "P", "P", "P", "P", "P", "P", "Al", "Al", "Al", "Al", "Al", "Al", "P", "P", "P", "P", "P", "P", "Al", "Al", "Al", "Al", "Al", "Al", "P", "P", "P", "P", "P", "P", "Al", "Al", "Pd", "Al", "Al", "Pd", "Al", "Al", "Pd", "Pd", "Pd", "Pd", "Pd", "Pd", "Bi", "Pd", "Bi", "Bi", "Bi", "Bi", "Bi", "Bi", "Bi", "Bi", "Bi", "Bi", "Bi", "Bi", "Bi", "Bi", "Bi", "Pd", "Pd", "Pd", "Pd", "Pd", "Pd", "Pd", "Pd", "Bi", "Bi", "Bi", "Bi", "Bi", "Bi", "Bi", "Bi"], "cartesian_positions_angstrom": [[-2.612, 5.147, -16.298], [-8.26, 10.647, -15.874], [0.286, 2.162, -15.348], [0.711, 5.848, -14.652], [-7.786, 13.826, -14.515], [-1.88, 8.476, -14.538], [-5.202, 11.5, -14.261], [-5.841, 8.024, -13.9], [-1.404, 4.114, -13.921], [-3.518, 6.276, -13.808], [-9.742, 11.936, -13.67], [1.705, 3.628, -13.398], [-1.102, 6.665, -12.413], [-6.078, 13.248, -12.272], [-3.18, 4.49, -11.983], [-11.483, 11.68, -11.927], [-5.614, 5.751, -11.967], [-8.103, 11.616, -11.813], [-5.938, 10.274, -11.923], [-2.054, 2.235, -11.902], [-7.667, 7.78, -11.658], [-3.382, 7.607, -11.64], [-0.243, 4.038, -11.715], [-3.822, 9.619, -10.366], [-7.744, 9.689, -10.278], [-7.777, 13.526, -10.347], [1.918, 3.557, -10.608], [0.039, 1.924, -10.382], [-0.14, 5.938, -10.267], [-3.814, 5.851, -10.123], [-5.788, 9.669, -8.932], [-5.869, 13.52, -8.947], [-1.957, 1.951, -9.014], [-5.814, 5.796, -8.873], [-1.908, 5.826, -8.774], [-9.679, 13.476, -8.821], [1.926, 3.883, -7.545], [-5.788, 11.6, -7.561], [-5.8, 7.749, -7.541], [-9.682, 11.545, -7.518], [-1.92, 3.829, -7.528], [-1.934, 7.77, -7.465], [-3.866, 11.612, -6.165], [-7.725, 11.6, -6.166], [-3.845, 3.869, -6.147], [-3.88, 7.74, -6.143], [-0.024, 0.003, -6.158], [0.006, 3.868, -6.16], [-7.738, 9.673, -4.788], [-7.738, 13.542, -4.788], [-3.869, 5.804, -4.788], [-3.869, 9.673, -4.788], [0.0, 1.935, -4.788], [0.0, 5.804, -4.788], [-1.935, 9.673, -3.42], [-5.804, 9.673, -3.42], [1.935, 5.804, -3.42], [-1.935, 5.804, -3.42], [-5.804, 13.542, -3.42], [-9.673, 13.542, -3.42], [-5.804, 7.738, -2.052], [-5.804, 11.608, -2.052], [-1.935, 3.869, -2.052], [-1.935, 7.738, -2.052], [-9.673, 11.608, -2.052], [1.935, 3.869, -2.052], [-3.869, 3.869, -0.684], [-3.869, 7.738, -0.684], [0.0, 0.0, -0.684], [0.0, 3.869, -0.684], [-7.738, 7.738, -0.684], [-7.738, 11.608, -0.684], [-3.869, 5.804, 0.684], [-3.869, 9.673, 0.684], [0.0, 1.935, 0.684], [0.0, 5.804, 0.684], [-7.738, 9.673, 0.684], [-7.738, 13.542, 0.684], [1.935, 5.804, 2.052], [-1.935, 5.804, 2.052], [-5.804, 13.542, 2.052], [1.935, 1.935, 2.052], [-5.804, 5.804, 2.052], [-5.804, 9.673, 2.052], [-1.935, 3.869, 3.42], [-1.935, 7.738, 3.42], [-9.673, 11.608, 3.42], [1.935, 3.869, 3.42], [-5.804, 7.738, 3.42], [-5.804, 11.608, 3.42], [0.0, 0.0, 4.788], [0.0, 3.869, 4.788], [-7.738, 7.738, 4.788], [-7.738, 11.608, 4.788], [-3.869, 3.869, 4.788], [-3.869, 7.738, 4.788], [-0.018, 1.942, 6.164], [-0.005, 5.804, 6.158], [-7.746, 9.682, 6.156], [-7.745, 13.547, 6.163], [-3.861, 5.804, 6.15], [-3.878, 9.676, 6.148], [-1.936, 9.658, 7.499], [-9.676, 9.703, 7.532], [1.918, 1.954, 7.53], [-5.811, 9.705, 7.521], [-1.935, 5.806, 7.534], [-1.954, 1.96, 7.546], [-5.804, 7.735, 8.826], [-9.702, 11.637, 8.917], [-1.924, 7.743, 8.893], [1.919, 3.888, 8.898], [-5.808, 11.645, 8.902], [-1.978, 3.898, 8.932], [-3.893, 7.705, 10.187], [-7.752, 11.696, 10.26], [-7.695, 7.764, 10.217], [-0.02, 3.864, 10.256], [-0.035, 0.039, 10.296], [-0.038, 7.756, 10.338], [-3.924, 9.634, 11.52], [-7.674, 9.736, 11.551], [-0.002, 5.766, 11.653], [-3.936, 5.899, 11.716], [-7.806, 13.601, 11.714], [-0.036, 1.973, 11.656], [-5.736, 13.324, 12.888], [-1.94, 5.803, 13.072], [-7.525, 7.783, 13.174], [-5.774, 9.907, 13.064], [-2.183, 9.35, 13.124], [-3.741, 3.802, 13.292], [1.84, 1.934, 13.134], [-1.922, 1.959, 13.127], [-4.66, 7.491, 13.626], [-10.957, 11.327, 13.909], [-6.088, 11.809, 14.78], [-2.118, 7.584, 14.883], [-1.411, 3.894, 14.827], [1.83, 3.886, 14.778], [-8.671, 10.741, 15.486], [-4.079, 9.752, 15.23], [-3.689, 5.37, 15.675], [-6.455, 8.229, 15.652], [0.224, 5.923, 15.98], [0.194, 1.771, 15.773], [-7.961, 13.769, 16.33], [-2.922, 8.516, 17.442], [-5.429, 11.111, 17.499], [-4.791, 6.497, 19.003], [-7.48, 9.254, 19.008], [-10.486, 11.846, 18.855], [-1.833, 3.34, 18.772], [-4.211, 9.842, 20.29], [-6.897, 12.612, 20.109], [1.769, 3.966, 19.629], [-1.319, 6.965, 19.93], [-6.087, 7.915, 21.01], [-8.822, 10.721, 20.913], [-0.073, 2.073, 20.644], [-3.183, 5.038, 20.709], [-1.958, 8.993, 21.862], [-4.953, 12.002, 22.1], [-7.726, 14.856, 21.627], [1.044, 6.159, 21.279], [-3.872, 7.116, 22.698], [-6.75, 9.993, 22.89], [-9.611, 12.964, 22.452], [-0.892, 4.33, 22.245], [-3.336, 10.528, 23.767], [-6.458, 13.554, 23.968], [2.469, 4.896, 23.326], [-0.028, 7.709, 23.418]]}}, {"contact_face": "(11-1)", "contact_strains_percent": [2.8, -3.3], "area_angstrom2": 89.8, "formula": "Al52Bi25P48Pd17", "electron_barrier_eV": 0.8, "hole_barrier_eV": 1.46, "interface_energy_J_per_m2": 0.97, "rough_electron_barriers_at_the_semiconductors_upper_and_lower_faces_from_the_field_in_its_middle_eV": [0.92, 0.67], "k_mesh": [4, 2, 1], "largest_force_eV_per_angstrom": 0.083, "relaxation_settled": true, "thickest_mixed_layer_angstrom": 0.3, "contact_atoms": 42, "contact_atoms_over_3.6_angstrom_from_the_semiconductors": 23, "structure_from_the_learned_potential": {"lattice_angstrom": [[7.738, 0.0, 0.0], [0.0, 11.608, 0.0], [2.191, 0.362, 34.534]], "species": ["Bi", "Bi", "Bi", "Bi", "Bi", "Bi", "Bi", "Bi", "Pd", "Pd", "Pd", "Pd", "Al", "Al", "Al", "Pd", "Al", "Al", "Al", "P", "P", "P", "P", "P", "P", "Al", "Al", "Al", "Al", "Al", "Al", "P", "P", "P", "P", "P", "P", "Al", "Al", "Al", "Al", "Al", "Al", "P", "P", "P", "P", "P", "P", "Al", "Al", "Al", "Al", "Al", "Al", "P", "P", "P", "P", "P", "P", "Al", "Al", "Al", "Al", "Al", "Al", "P", "P", "P", "P", "P", "P", "Al", "Al", "Al", "Al", "Al", "Al", "P", "P", "P", "P", "P", "P", "Al", "Al", "Al", "Al", "Al", "Al", "P", "P", "P", "P", "P", "P", "Al", "Al", "Al", "Al", "Al", "Al", "P", "P", "P", "P", "P", "P", "Al", "Pd", "Al", "Al", "Al", "Bi", "Pd", "Pd", "Bi", "Pd", "Bi", "Bi", "Bi", "Bi", "Bi", "Bi", "Bi", "Pd", "Pd", "Pd", "Pd", "Bi", "Bi", "Bi", "Bi", "Bi", "Bi", "Bi", "Bi", "Pd", "Pd", "Pd", "Pd"], "cartesian_positions_angstrom": [[7.257, 3.555, -15.622], [3.132, 9.491, -15.152], [0.301, 11.455, -15.206], [4.593, 5.904, -14.914], [1.395, 6.554, -13.952], [5.996, 8.695, -13.744], [2.375, 2.936, -13.765], [5.405, 0.837, -13.646], [5.509, 3.616, -13.453], [2.319, 0.151, -13.372], [1.666, 9.039, -12.776], [5.582, 6.281, -12.212], [0.356, 0.068, -11.86], [7.258, 3.755, -11.818], [3.635, 7.861, -11.786], [1.762, 4.752, -11.639], [7.596, 7.781, -11.56], [4.107, 3.818, -11.542], [3.631, 0.036, -11.43], [0.0, 1.913, -10.35], [3.779, 5.886, -10.337], [7.637, 5.768, -10.337], [0.077, 9.79, -10.339], [3.935, 9.663, -10.235], [3.908, 1.95, -10.108], [5.879, 9.688, -8.903], [1.86, 5.802, -8.902], [1.967, 9.698, -8.885], [1.894, 1.986, -8.886], [5.722, 5.772, -8.898], [5.879, 1.867, -8.857], [5.816, 7.728, -7.563], [5.802, 3.844, -7.537], [1.918, 7.749, -7.546], [1.938, 0.029, -7.531], [1.908, 3.898, -7.512], [5.839, 11.572, -7.487], [3.872, 0.002, -6.152], [3.864, 3.867, -6.154], [3.869, 7.74, -6.168], [0.029, -0.004, -6.134], [-0.017, 3.878, -6.141], [-0.003, 7.736, -6.152], [3.869, 1.935, -4.788], [3.869, 5.804, -4.788], [3.869, 9.673, -4.788], [0.0, 1.935, -4.788], [0.0, 5.804, -4.788], [0.0, 9.673, -4.788], [5.804, 9.673, -3.42], [5.804, 1.935, -3.42], [5.804, 5.804, -3.42], [1.935, 9.673, -3.42], [1.935, 1.935, -3.42], [1.935, 5.804, -3.42], [5.804, 11.608, -2.052], [5.804, 3.869, -2.052], [5.804, 7.738, -2.052], [1.935, 11.608, -2.052], [1.935, 3.869, -2.052], [1.935, 7.738, -2.052], [0.0, 7.738, -0.684], [0.0, 0.0, -0.684], [0.0, 3.869, -0.684], [3.869, 7.738, -0.684], [3.869, 0.0, -0.684], [3.869, 3.869, -0.684], [0.0, 9.673, 0.684], [0.0, 1.935, 0.684], [0.0, 5.804, 0.684], [3.869, 9.673, 0.684], [3.869, 1.935, 0.684], [3.869, 5.804, 0.684], [1.935, 5.804, 2.052], [1.935, 9.673, 2.052], [1.935, 1.935, 2.052], [5.804, 5.804, 2.052], [5.804, 9.673, 2.052], [5.804, 1.935, 2.052], [1.935, 7.738, 3.42], [1.935, 11.608, 3.42], [1.935, 3.869, 3.42], [5.804, 7.738, 3.42], [5.804, 11.608, 3.42], [5.804, 3.869, 3.42], [3.869, 3.869, 4.788], [3.869, 7.738, 4.788], [3.869, 0.0, 4.788], [7.738, 3.869, 4.788], [7.738, 7.738, 4.788], [7.738, 0.0, 4.788], [3.864, 5.809, 6.21], [3.877, 9.664, 6.152], [3.859, 1.934, 6.139], [7.752, 5.803, 6.217], [7.736, 9.674, 6.154], [7.743, 1.939, 6.112], [5.822, 1.936, 7.46], [1.91, 1.952, 7.493], [1.945, 9.641, 7.496], [5.804, 9.646, 7.518], [5.802, 5.836, 7.59], [1.948, 5.728, 7.628], [1.899, 0.0, 8.791], [5.75, 3.827, 8.856], [5.766, 0.002, 8.859], [1.816, 7.732, 8.931], [5.859, 7.802, 8.987], [1.977, 3.77, 9.03], [3.776, 0.713, 10.023], [3.953, 3.166, 10.19], [7.615, 3.468, 10.164], [7.755, 11.296, 10.183], [7.738, 8.207, 10.438], [3.753, 8.313, 10.656], [6.165, 1.552, 10.88], [1.762, 4.01, 11.592], [4.298, 5.455, 11.708], [0.758, 9.933, 12.011], [7.477, 5.818, 12.255], [3.516, 11.113, 12.584], [0.714, 1.466, 12.53], [5.237, 2.269, 13.416], [1.541, 7.969, 13.831], [6.44, 10.214, 13.924], [2.576, 4.466, 14.227], [5.488, 5.073, 14.235], [1.573, 10.764, 14.602], [7.208, 1.087, 15.12], [3.547, 6.879, 15.373], [2.472, 1.484, 15.87], [6.397, 7.422, 15.656], [3.687, 9.588, 16.21], [7.438, 3.774, 15.946], [0.307, 10.387, 17.037], [4.45, 4.701, 17.067], [1.575, 6.837, 17.432], [5.461, 1.088, 17.4], [4.639, 7.394, 17.992], [0.525, 1.518, 17.875], [6.45, 3.541, 18.611], [2.467, 9.112, 18.784]]}, "structure_relaxed_in_r2scan": {"lattice_angstrom": [[7.738, 0.0, 0.0], [0.0, 11.608, 0.0], [2.181, 0.347, 34.536]], "species": ["Bi", "Bi", "Bi", "Bi", "Bi", "Bi", "Bi", "Bi", "Pd", "Pd", "Pd", "Pd", "Al", "Al", "Al", "Pd", "Al", "Al", "Al", "P", "P", "P", "P", "P", "P", "Al", "Al", "Al", "Al", "Al", "Al", "P", "P", "P", "P", "P", "P", "Al", "Al", "Al", "Al", "Al", "Al", "P", "P", "P", "P", "P", "P", "Al", "Al", "Al", "Al", "Al", "Al", "P", "P", "P", "P", "P", "P", "Al", "Al", "Al", "Al", "Al", "Al", "P", "P", "P", "P", "P", "P", "Al", "Al", "Al", "Al", "Al", "Al", "P", "P", "P", "P", "P", "P", "Al", "Al", "Al", "Al", "Al", "Al", "P", "P", "P", "P", "P", "P", "Al", "Al", "Al", "Al", "Al", "Al", "P", "P", "P", "P", "P", "P", "Al", "Pd", "Al", "Al", "Al", "Bi", "Pd", "Pd", "Bi", "Pd", "Bi", "Bi", "Bi", "Bi", "Bi", "Bi", "Bi", "Pd", "Pd", "Pd", "Pd", "Bi", "Bi", "Bi", "Bi", "Bi", "Bi", "Bi", "Bi", "Pd", "Pd", "Pd", "Pd"], "cartesian_positions_angstrom": [[7.23, 3.594, -15.624], [3.183, 9.506, -15.239], [0.351, 11.516, -15.332], [4.55, 5.902, -14.897], [1.359, 6.477, -14.003], [6.034, 8.719, -13.791], [2.402, 2.894, -13.81], [5.577, 0.727, -13.538], [5.494, 3.579, -13.456], [2.214, 0.093, -13.369], [1.683, 8.958, -12.875], [5.558, 6.34, -12.217], [0.289, 0.079, -11.832], [7.253, 3.751, -11.824], [3.616, 7.871, -11.782], [1.772, 4.69, -11.672], [7.627, 7.782, -11.582], [4.107, 3.801, -11.54], [3.632, 0.027, -11.482], [0.001, 1.929, -10.323], [3.786, 5.878, -10.346], [7.67, 5.768, -10.349], [0.048, 9.78, -10.328], [3.912, 9.672, -10.238], [3.908, 1.929, -10.126], [5.861, 9.686, -8.912], [1.869, 5.824, -8.914], [1.948, 9.701, -8.896], [1.9, 1.995, -8.9], [5.742, 5.777, -8.919], [5.873, 1.868, -8.862], [5.812, 7.725, -7.563], [5.802, 3.851, -7.541], [1.918, 7.755, -7.54], [1.934, 0.034, -7.535], [1.918, 3.91, -7.52], [5.83, 11.572, -7.487], [3.867, 0.002, -6.16], [3.867, 3.87, -6.162], [3.87, 7.74, -6.174], [0.025, -0.005, -6.143], [-0.012, 3.879, -6.153], [-0.008, 7.736, -6.16], [3.869, 1.935, -4.788], [3.869, 5.804, -4.788], [3.869, 9.673, -4.788], [0.0, 1.935, -4.788], [0.0, 5.804, -4.788], [0.0, 9.673, -4.788], [5.804, 9.673, -3.42], [5.804, 1.935, -3.42], [5.804, 5.804, -3.42], [1.935, 9.673, -3.42], [1.935, 1.935, -3.42], [1.935, 5.804, -3.42], [5.804, 11.608, -2.052], [5.804, 3.869, -2.052], [5.804, 7.738, -2.052], [1.935, 11.608, -2.052], [1.935, 3.869, -2.052], [1.935, 7.738, -2.052], [0.0, 7.738, -0.684], [0.0, 0.0, -0.684], [0.0, 3.869, -0.684], [3.869, 7.738, -0.684], [3.869, 0.0, -0.684], [3.869, 3.869, -0.684], [0.0, 9.673, 0.684], [0.0, 1.935, 0.684], [0.0, 5.804, 0.684], [3.869, 9.673, 0.684], [3.869, 1.935, 0.684], [3.869, 5.804, 0.684], [1.935, 5.804, 2.052], [1.935, 9.673, 2.052], [1.935, 1.935, 2.052], [5.804, 5.804, 2.052], [5.804, 9.673, 2.052], [5.804, 1.935, 2.052], [1.935, 7.738, 3.42], [1.935, 11.608, 3.42], [1.935, 3.869, 3.42], [5.804, 7.738, 3.42], [5.804, 11.608, 3.42], [5.804, 3.869, 3.42], [3.869, 3.869, 4.788], [3.869, 7.738, 4.788], [3.869, 0.0, 4.788], [7.738, 3.869, 4.788], [7.738, 7.738, 4.788], [7.738, 0.0, 4.788], [3.865, 5.808, 6.206], [3.88, 9.662, 6.153], [3.842, 1.936, 6.138], [7.755, 5.803, 6.203], [7.732, 9.672, 6.151], [7.732, 1.936, 6.112], [5.803, 1.947, 7.463], [1.894, 1.948, 7.508], [1.942, 9.628, 7.502], [5.803, 9.645, 7.534], [5.81, 5.835, 7.59], [1.943, 5.718, 7.636], [1.891, -0.015, 8.788], [5.754, 3.836, 8.852], [5.742, 0.019, 8.859], [1.835, 7.722, 8.93], [5.89, 7.79, 8.982], [1.918, 3.766, 9.022], [3.752, 0.675, 10.056], [3.918, 3.132, 10.157], [7.588, 3.519, 10.202], [7.74, 11.321, 10.163], [7.772, 8.212, 10.438], [3.787, 8.321, 10.634], [6.166, 1.564, 10.867], [1.784, 4.04, 11.596], [4.338, 5.42, 11.653], [0.704, 9.991, 12.018], [7.479, 5.832, 12.282], [3.556, 11.143, 12.642], [0.712, 1.475, 12.542], [5.264, 2.241, 13.444], [1.666, 8.031, 13.718], [6.432, 10.208, 13.98], [2.603, 4.421, 14.23], [5.457, 5.082, 14.221], [1.571, 10.806, 14.58], [7.212, 1.082, 15.135], [3.547, 6.876, 15.361], [2.477, 1.505, 15.888], [6.429, 7.378, 15.718], [3.671, 9.569, 16.171], [7.407, 3.805, 15.91], [0.38, 10.361, 17.027], [4.498, 4.733, 17.052], [1.608, 6.832, 17.44], [5.46, 1.048, 17.42], [4.652, 7.433, 17.994], [0.515, 1.514, 17.88], [6.47, 3.524, 18.584], [2.496, 9.146, 18.771]]}}, {"contact_face": "(20-1)", "contact_strains_percent": [-1.1, -7.0], "area_angstrom2": 89.8, "formula": "Al54Bi29P48Pd21", "electron_barrier_eV": 0.73, "hole_barrier_eV": 1.53, "interface_energy_J_per_m2": 0.91, "rough_electron_barriers_at_the_semiconductors_upper_and_lower_faces_from_the_field_in_its_middle_eV": [0.79, 0.66], "k_mesh": [4, 2, 1], "largest_force_eV_per_angstrom": 0.081, "relaxation_settled": true, "thickest_mixed_layer_angstrom": 0.1, "contact_atoms": 50, "contact_atoms_over_3.6_angstrom_from_the_semiconductors": 25, "structure_from_the_learned_potential": {"lattice_angstrom": [[-7.738, 0.0, 0.0], [-3.869, -11.608, 0.0], [-4.055, -3.85, 36.905]], "species": ["Bi", "Bi", "Bi", "Bi", "Bi", "Bi", "Bi", "Pd", "Bi", "Bi", "Pd", "Pd", "Pd", "Bi", "Bi", "Pd", "Pd", "Pd", "Al", "Al", "Al", "Pd", "Al", "Al", "Al", "P", "P", "P", "P", "P", "P", "Al", "Al", "Al", "Al", "Al", "Al", "P", "P", "P", "P", "P", "P", "Al", "Al", "Al", "Al", "Al", "Al", "P", "P", "P", "P", "P", "P", "Al", "Al", "Al", "Al", "Al", "Al", "P", "P", "P", "P", "P", "P", "Al", "Al", "Al", "Al", "Al", "Al", "P", "P", "P", "P", "P", "P", "Al", "Al", "Al", "Al", "Al", "Al", "P", "P", "P", "P", "P", "P", "Al", "Al", "Al", "Al", "Al", "Al", "P", "P", "P", "P", "P", "P", "Al", "Al", "Al", "Al", "Al", "Al", "P", "P", "P", "P", "P", "P", "Al", "Al", "Al", "Al", "Al", "Al", "Pd", "Bi", "Pd", "Pd", "Pd", "Bi", "Pd", "Bi", "Bi", "Bi", "Bi", "Pd", "Pd", "Bi", "Bi", "Bi", "Bi", "Bi", "Bi", "Pd", "Pd", "Pd", "Bi", "Bi", "Bi", "Bi", "Bi", "Bi", "Pd", "Pd", "Pd"], "cartesian_positions_angstrom": [[-7.418, -1.408, -16.459], [-4.58, -9.63, -16.658], [-2.706, -6.663, -16.593], [-8.952, -10.426, -16.473], [-3.988, -2.831, -16.038], [-5.912, -5.306, -16.07], [-6.286, -8.023, -14.17], [-11.103, -10.8, -14.389], [-1.444, -4.37, -14.242], [-2.26, -0.111, -14.15], [-7.961, -1.91, -13.754], [-4.047, -6.114, -13.953], [-5.765, -3.682, -13.736], [-9.802, -8.237, -13.693], [-5.343, -0.941, -13.368], [-6.225, -6.01, -12.215], [-5.574, -9.857, -12.164], [-2.181, -2.752, -12.021], [-4.151, -4.204, -11.968], [-7.479, -3.724, -11.825], [-0.02, -0.036, -11.847], [-2.015, -5.812, -11.83], [-4.138, -7.588, -11.721], [-7.888, -7.752, -11.613], [-3.464, -0.003, -11.442], [-3.902, -9.625, -10.354], [-7.685, -1.876, -10.301], [-7.738, -5.679, -10.29], [-3.766, -2.035, -10.302], [-7.784, -9.644, -10.214], [-3.982, -5.79, -10.167], [-9.74, -9.68, -8.898], [-9.715, -5.787, -8.904], [-5.746, -1.946, -8.941], [-1.874, -1.969, -8.89], [-5.786, -9.661, -8.887], [-5.881, -5.811, -8.793], [-9.695, -7.734, -7.553], [-9.663, -11.621, -7.554], [-1.922, -0.01, -7.544], [-1.906, -3.881, -7.514], [-5.831, -7.758, -7.488], [-5.8, -3.838, -7.514], [-7.769, -7.744, -6.142], [-7.726, -3.865, -6.137], [-3.877, -7.734, -6.145], [-3.856, -3.868, -6.15], [-3.855, 0.002, -6.162], [0.005, -0.005, -6.159], [-7.738, -5.804, -4.788], [-7.738, -1.935, -4.788], [-3.869, -5.804, -4.788], [-3.869, -1.935, -4.788], [-7.738, -9.673, -4.788], [-3.869, -9.673, -4.788], [-5.804, -9.673, -3.42], [-5.804, -5.804, -3.42], [-9.673, -9.673, -3.42], [-1.935, -5.804, -3.42], [-1.935, -1.935, -3.42], [-5.804, -1.935, -3.42], [-5.804, -7.738, -2.052], [-5.804, -3.869, -2.052], [-9.673, -7.738, -2.052], [-1.935, -3.869, -2.052], [-1.935, 0.0, -2.052], [-5.804, 0.0, -2.052], [-3.869, -11.608, -0.684], [-3.869, -7.738, -0.684], [-7.738, -11.608, -0.684], [-7.738, -7.738, -0.684], [-7.738, -3.869, -0.684], [-3.869, -3.869, -0.684], [-3.869, -9.673, 0.684], [-3.869, -5.804, 0.684], [-7.738, -9.673, 0.684], [-7.738, -5.804, 0.684], [-7.738, -1.935, 0.684], [-3.869, -1.935, 0.684], [-5.804, -1.935, 2.052], [-9.673, -9.673, 2.052], [-1.935, -1.935, 2.052], [-5.804, -9.673, 2.052], [-5.804, -5.804, 2.052], [-1.935, -5.804, 2.052], [-9.673, -11.608, 3.42], [-9.673, -7.738, 3.42], [-5.804, -11.608, 3.42], [-5.804, -7.738, 3.42], [-5.804, -3.869, 3.42], [-1.935, -3.869, 3.42], [-3.869, -3.869, 4.788], [-7.738, -11.608, 4.788], [-7.738, -3.869, 4.788], [-3.869, -11.608, 4.788], [-3.869, -7.738, 4.788], [-7.738, -7.738, 4.788], [-3.863, -1.932, 6.17], [-7.704, -9.673, 6.182], [-7.761, -1.927, 6.187], [-3.853, -9.686, 6.142], [-3.897, -5.8, 6.156], [-7.745, -5.806, 6.154], [-1.95, -5.789, 7.488], [-9.67, -9.611, 7.5], [-5.803, -1.961, 7.518], [-5.828, -5.827, 7.535], [-5.745, -9.717, 7.548], [-1.955, -1.888, 7.58], [-9.578, -11.596, 8.842], [-2.03, -3.87, 8.874], [-5.714, -7.778, 8.891], [-9.745, -7.688, 8.891], [-5.898, -3.882, 8.948], [-5.744, -11.597, 9.046], [-7.748, -8.164, 9.999], [-3.94, -4.136, 10.275], [-7.884, -3.891, 10.296], [-11.422, -11.333, 10.302], [-7.746, -11.124, 10.346], [-3.865, -7.647, 10.48], [-5.481, -1.441, 10.899], [-6.837, -6.295, 11.938], [-10.913, -9.554, 11.935], [-4.116, -5.731, 12.106], [-7.899, -9.297, 12.1], [-7.909, -2.095, 12.469], [-9.098, -4.675, 12.416], [-5.541, -10.676, 12.683], [-3.765, -2.89, 12.797], [-9.26, -11.45, 13.248], [-9.858, -7.32, 13.294], [-5.098, -8.03, 13.516], [-6.223, -4.106, 13.669], [-7.26, -8.639, 15.242], [-8.505, -4.642, 15.314], [-4.976, -5.917, 15.32], [-2.181, -0.772, 15.627], [-3.847, -9.755, 15.372], [-6.109, -2.204, 15.683], [-8.396, -2.491, 17.224], [-5.862, -10.137, 17.293], [-7.209, -6.446, 17.003], [-3.357, -3.569, 17.262], [-8.66, -10.937, 17.302], [-9.953, -7.207, 17.273], [-6.477, -4.167, 18.499], [-0.066, -0.119, 18.693], [-5.324, -7.742, 18.627], [-9.17, -4.999, 18.869], [-2.815, -1.068, 18.484], [-8.064, -8.596, 18.777]]}, "structure_relaxed_in_r2scan": {"lattice_angstrom": [[-7.738, 0.0, 0.0], [-3.869, -11.608, 0.0], [-4.189, -3.89, 36.905]], "species": ["Bi", "Bi", "Bi", "Bi", "Bi", "Bi", "Bi", "Pd", "Bi", "Bi", "Pd", "Pd", "Pd", "Bi", "Bi", "Pd", "Pd", "Pd", "Al", "Al", "Al", "Pd", "Al", "Al", "Al", "P", "P", "P", "P", "P", "P", "Al", "Al", "Al", "Al", "Al", "Al", "P", "P", "P", "P", "P", "P", "Al", "Al", "Al", "Al", "Al", "Al", "P", "P", "P", "P", "P", "P", "Al", "Al", "Al", "Al", "Al", "Al", "P", "P", "P", "P", "P", "P", "Al", "Al", "Al", "Al", "Al", "Al", "P", "P", "P", "P", "P", "P", "Al", "Al", "Al", "Al", "Al", "Al", "P", "P", "P", "P", "P", "P", "Al", "Al", "Al", "Al", "Al", "Al", "P", "P", "P", "P", "P", "P", "Al", "Al", "Al", "Al", "Al", "Al", "P", "P", "P", "P", "P", "P", "Al", "Al", "Al", "Al", "Al", "Al", "Pd", "Bi", "Pd", "Pd", "Pd", "Bi", "Pd", "Bi", "Bi", "Bi", "Bi", "Pd", "Pd", "Bi", "Bi", "Bi", "Bi", "Bi", "Bi", "Pd", "Pd", "Pd", "Bi", "Bi", "Bi", "Bi", "Bi", "Bi", "Pd", "Pd", "Pd"], "cartesian_positions_angstrom": [[-7.28, -1.474, -16.453], [-4.474, -9.589, -16.641], [-2.713, -6.641, -16.528], [-8.916, -10.429, -16.58], [-4.008, -2.793, -16.203], [-5.768, -5.368, -16.158], [-6.594, -8.184, -14.364], [-11.032, -10.908, -14.415], [-1.361, -4.282, -14.347], [-2.235, 0.064, -14.094], [-7.994, -1.845, -13.648], [-4.14, -6.337, -13.958], [-5.94, -3.805, -13.712], [-9.853, -8.414, -13.658], [-5.304, -1.088, -13.406], [-6.426, -6.221, -12.407], [-5.894, -9.645, -12.01], [-2.289, -2.878, -12.022], [-4.15, -4.445, -12.152], [-7.594, -3.814, -11.798], [-0.047, 0.103, -11.895], [-1.863, -5.839, -12.047], [-4.232, -7.535, -11.702], [-8.016, -7.848, -11.559], [-3.658, -0.022, -11.434], [-3.911, -9.596, -10.401], [-7.714, -1.832, -10.393], [-7.685, -5.732, -10.28], [-3.736, -2.036, -10.294], [-7.804, -9.679, -10.136], [-3.916, -5.778, -10.17], [-9.79, -9.676, -8.874], [-9.66, -5.775, -8.92], [-5.753, -1.947, -9.021], [-1.855, -1.938, -8.91], [-5.777, -9.663, -8.876], [-5.82, -5.798, -8.814], [-9.689, -7.722, -7.545], [-9.682, -11.642, -7.57], [-1.913, -0.002, -7.531], [-1.893, -3.864, -7.526], [-5.813, -7.746, -7.494], [-5.8, -3.821, -7.537], [-7.758, -7.746, -6.152], [-7.718, -3.864, -6.15], [-3.868, -7.731, -6.147], [-3.853, -3.862, -6.172], [-3.868, 0.002, -6.178], [0.011, -0.009, -6.16], [-7.738, -5.804, -4.788], [-7.738, -1.935, -4.788], [-3.869, -5.804, -4.788], [-3.869, -1.935, -4.788], [-7.738, -9.673, -4.788], [-3.869, -9.673, -4.788], [-5.804, -9.673, -3.42], [-5.804, -5.804, -3.42], [-9.673, -9.673, -3.42], [-1.935, -5.804, -3.42], [-1.935, -1.935, -3.42], [-5.804, -1.935, -3.42], [-5.804, -7.738, -2.052], [-5.804, -3.869, -2.052], [-9.673, -7.738, -2.052], [-1.935, -3.869, -2.052], [-1.935, 0.0, -2.052], [-5.804, 0.0, -2.052], [-3.869, -11.608, -0.684], [-3.869, -7.738, -0.684], [-7.738, -11.608, -0.684], [-7.738, -7.738, -0.684], [-7.738, -3.869, -0.684], [-3.869, -3.869, -0.684], [-3.869, -9.673, 0.684], [-3.869, -5.804, 0.684], [-7.738, -9.673, 0.684], [-7.738, -5.804, 0.684], [-7.738, -1.935, 0.684], [-3.869, -1.935, 0.684], [-5.804, -1.935, 2.052], [-9.673, -9.673, 2.052], [-1.935, -1.935, 2.052], [-5.804, -9.673, 2.052], [-5.804, -5.804, 2.052], [-1.935, -5.804, 2.052], [-9.673, -11.608, 3.42], [-9.673, -7.738, 3.42], [-5.804, -11.608, 3.42], [-5.804, -7.738, 3.42], [-5.804, -3.869, 3.42], [-1.935, -3.869, 3.42], [-3.869, -3.869, 4.788], [-7.738, -11.608, 4.788], [-7.738, -3.869, 4.788], [-3.869, -11.608, 4.788], [-3.869, -7.738, 4.788], [-7.738, -7.738, 4.788], [-3.867, -1.93, 6.176], [-7.701, -9.673, 6.176], [-7.759, -1.927, 6.176], [-3.831, -9.688, 6.135], [-3.891, -5.798, 6.147], [-7.735, -5.806, 6.157], [-1.948, -5.797, 7.492], [-9.655, -9.645, 7.526], [-5.813, -1.948, 7.534], [-5.81, -5.821, 7.548], [-5.732, -9.707, 7.533], [-1.946, -1.892, 7.583], [-9.589, -11.614, 8.908], [-2.018, -3.878, 8.877], [-5.68, -7.775, 8.878], [-9.743, -7.703, 8.884], [-5.883, -3.874, 8.943], [-5.732, -11.58, 9.013], [-7.728, -8.162, 9.973], [-3.921, -4.064, 10.297], [-7.869, -3.959, 10.281], [-11.451, -11.278, 10.305], [-7.687, -11.064, 10.343], [-3.845, -7.623, 10.475], [-5.118, -1.546, 10.92], [-6.899, -6.274, 11.904], [-10.904, -9.531, 11.977], [-4.137, -5.724, 12.083], [-7.865, -9.238, 12.138], [-7.769, -2.006, 12.34], [-9.117, -4.564, 12.454], [-5.542, -10.713, 12.686], [-3.765, -2.935, 12.936], [-9.135, -11.447, 13.232], [-9.873, -7.251, 13.327], [-5.109, -8.03, 13.45], [-6.273, -4.1, 13.642], [-7.228, -8.582, 15.256], [-8.527, -4.618, 15.332], [-5.139, -5.965, 15.344], [-2.046, -0.828, 15.64], [-3.948, -9.714, 15.398], [-6.318, -2.148, 15.656], [-8.433, -2.548, 17.385], [-5.951, -10.153, 17.299], [-7.313, -6.423, 17.064], [-3.471, -3.514, 17.134], [-8.711, -10.995, 17.168], [-10.056, -7.258, 17.176], [-6.442, -4.161, 18.553], [-0.107, -0.098, 18.665], [-5.362, -7.772, 18.626], [-9.28, -4.999, 18.728], [-2.869, -1.04, 18.461], [-8.1, -8.652, 18.652]]}}, {"contact_face": "(110)", "contact_strains_percent": [3.3, -4.3], "area_angstrom2": 74.9, "formula": "Al43Bi26P40Pd18", "electron_barrier_eV": 0.72, "hole_barrier_eV": 1.54, "interface_energy_J_per_m2": 0.94, "k_mesh": [6, 2, 1], "largest_force_eV_per_angstrom": 0.086, "relaxation_settled": true, "thickest_mixed_layer_angstrom": 0.2, "contact_atoms": 44, "contact_atoms_over_3.6_angstrom_from_the_semiconductors": 24, "structure_from_the_learned_potential": {"lattice_angstrom": [[3.869, 3.869, 0.0], [-11.608, 7.738, 0.0], [-3.321, 3.15, 36.917]], "species": ["Bi", "Bi", "Bi", "Bi", "Bi", "Pd", "Pd", "Bi", "Pd", "Pd", "Bi", "Bi", "Al", "Pd", "Al", "Pd", "Al", "P", "P", "P", "P", "P", "Al", "Al", "Al", "Al", "Al", "P", "P", "P", "P", "P", "Al", "Al", "Al", "Al", "Al", "P", "P", "P", "P", "P", "Al", "Al", "Al", "Al", "Al", "P", "P", "P", "P", "P", "Al", "Al", "Al", "Al", "Al", "P", "P", "P", "P", "P", "Al", "Al", "Al", "Al", "Al", "P", "P", "P", "P", "P", "Al", "Al", "Al", "Al", "Al", "P", "P", "P", "P", "P", "Al", "Al", "Al", "Al", "Al", "P", "P", "P", "P", "P", "Al", "Al", "Al", "Al", "Al", "Pd", "Pd", "Bi", "Pd", "Bi", "Pd", "Bi", "Bi", "Bi", "Bi", "Pd", "Pd", "Bi", "Bi", "Bi", "Bi", "Pd", "Pd", "Bi", "Bi", "Bi", "Bi", "Pd", "Pd", "Bi", "Bi", "Bi", "Bi", "Pd", "Pd"], "cartesian_positions_angstrom": [[1.369, 2.334, -15.814], [-4.181, 6.121, -15.312], [-1.709, 1.83, -15.159], [-7.678, 5.912, -14.977], [-7.274, 10.811, -14.177], [-8.704, 8.364, -14.072], [-2.251, 4.374, -13.931], [-1.196, 7.071, -13.914], [-5.925, 8.014, -13.751], [-1.179, 2.225, -12.4], [0.536, 4.28, -12.459], [-3.805, 7.763, -12.02], [-7.55, 7.934, -11.865], [-5.78, 10.349, -11.885], [-3.231, 3.792, -11.684], [-9.756, 9.547, -11.642], [3.635, 3.859, -11.443], [-7.67, 5.967, -10.335], [-3.851, 5.679, -10.32], [-0.004, 5.84, -10.284], [-0.156, 1.963, -10.19], [-7.677, 9.612, -10.179], [-1.947, 5.802, -8.92], [-5.759, 5.785, -8.926], [1.878, 1.933, -8.908], [-5.698, 9.717, -8.883], [-2.03, 1.931, -8.813], [-5.766, 7.734, -7.569], [-1.943, 7.736, -7.549], [-9.669, 7.756, -7.52], [1.917, 3.846, -7.508], [-1.952, 3.895, -7.508], [-11.613, 7.734, -6.149], [-3.864, 7.736, -6.15], [-7.714, 7.746, -6.165], [-0.013, 3.866, -6.14], [-3.881, 3.876, -6.146], [0.0, 1.935, -4.788], [-7.738, 5.804, -4.788], [-7.738, 9.673, -4.788], [0.0, 5.804, -4.788], [-3.869, 5.804, -4.788], [-5.804, 9.673, -3.42], [-1.935, 5.804, -3.42], [-5.804, 5.804, -3.42], [-9.673, 9.673, -3.42], [-1.935, 1.935, -3.42], [-9.673, 7.738, -2.052], [-5.804, 3.869, -2.052], [-5.804, 7.738, -2.052], [1.935, 3.869, -2.052], [-1.935, 3.869, -2.052], [-3.869, 7.738, -0.684], [0.0, 3.869, -0.684], [-3.869, 3.869, -0.684], [-7.738, 7.738, -0.684], [0.0, 0.0, -0.684], [-7.738, 5.804, 0.684], [0.0, 5.804, 0.684], [-3.869, 5.804, 0.684], [-7.738, 9.673, 0.684], [0.0, 1.935, 0.684], [-1.935, 5.804, 2.052], [-9.673, 9.673, 2.052], [-1.935, 1.935, 2.052], [-5.804, 5.804, 2.052], [-5.804, 9.673, 2.052], [-5.804, 3.869, 3.42], [1.935, 3.869, 3.42], [-1.935, 3.869, 3.42], [-5.804, 7.738, 3.42], [-9.673, 7.738, 3.42], [0.0, 3.869, 4.788], [-7.738, 7.738, 4.788], [0.0, 0.0, 4.788], [-3.869, 3.869, 4.788], [-3.869, 7.738, 4.788], [-0.024, 5.805, 6.141], [-7.698, 9.677, 6.178], [0.007, 1.923, 6.172], [-3.871, 5.799, 6.181], [-7.752, 5.813, 6.154], [-1.97, 1.949, 7.481], [-5.835, 5.836, 7.515], [-1.922, 5.764, 7.542], [-5.771, 9.656, 7.57], [-9.632, 9.684, 7.516], [-1.997, 7.765, 8.87], [1.807, 3.893, 8.87], [-9.628, 7.763, 8.934], [-1.926, 3.81, 8.922], [-5.763, 7.723, 8.982], [-3.923, 4.196, 10.154], [-0.074, 0.327, 10.109], [-7.668, 7.619, 10.402], [-3.845, 7.35, 10.367], [-0.029, 3.427, 10.387], [-9.101, 9.722, 10.654], [-6.291, 5.534, 11.052], [-0.667, 5.859, 11.848], [-3.522, 5.522, 12.088], [-6.683, 10.256, 12.159], [0.052, 1.655, 12.132], [1.978, 3.528, 13.086], [-6.984, 7.278, 13.315], [-3.846, 8.007, 13.25], [-1.988, 3.263, 13.352], [-1.937, 6.124, 14.408], [-7.828, 9.786, 14.672], [-10.441, 8.497, 14.953], [-4.656, 4.846, 14.771], [0.285, 5.135, 15.893], [-5.519, 9.118, 16.223], [-2.366, 3.806, 16.17], [-8.183, 7.738, 16.568], [-2.864, 6.568, 17.07], [-8.706, 10.436, 17.361], [-6.187, 6.121, 17.796], [-0.421, 2.187, 17.578], [-6.747, 8.875, 18.806], [-0.954, 4.916, 18.487], [-9.406, 7.492, 19.145], [-3.61, 3.556, 18.717], [1.309, 4.023, 20.154], [-4.43, 7.972, 20.213], [-1.338, 2.729, 20.279], [-7.042, 6.613, 20.517]]}, "structure_relaxed_in_r2scan": {"lattice_angstrom": [[3.869, 3.869, 0.0], [-11.608, 7.738, 0.0], [-3.344, 3.195, 36.911]], "species": ["Bi", "Bi", "Bi", "Bi", "Bi", "Pd", "Pd", "Bi", "Pd", "Pd", "Bi", "Bi", "Al", "Pd", "Al", "Pd", "Al", "P", "P", "P", "P", "P", "Al", "Al", "Al", "Al", "Al", "P", "P", "P", "P", "P", "Al", "Al", "Al", "Al", "Al", "P", "P", "P", "P", "P", "Al", "Al", "Al", "Al", "Al", "P", "P", "P", "P", "P", "Al", "Al", "Al", "Al", "Al", "P", "P", "P", "P", "P", "Al", "Al", "Al", "Al", "Al", "P", "P", "P", "P", "P", "Al", "Al", "Al", "Al", "Al", "P", "P", "P", "P", "P", "Al", "Al", "Al", "Al", "Al", "P", "P", "P", "P", "P", "Al", "Al", "Al", "Al", "Al", "Pd", "Pd", "Bi", "Pd", "Bi", "Pd", "Bi", "Bi", "Bi", "Bi", "Pd", "Pd", "Bi", "Bi", "Bi", "Bi", "Pd", "Pd", "Bi", "Bi", "Bi", "Bi", "Pd", "Pd", "Bi", "Bi", "Bi", "Bi", "Pd", "Pd"], "cartesian_positions_angstrom": [[1.368, 2.309, -15.844], [-4.161, 6.139, -15.36], [-1.704, 1.804, -15.184], [-7.623, 5.87, -14.974], [-7.261, 10.808, -14.184], [-8.712, 8.353, -14.067], [-2.206, 4.396, -13.92], [-1.196, 7.119, -13.913], [-5.962, 8.027, -13.738], [-1.139, 2.159, -12.426], [0.423, 4.354, -12.45], [-3.841, 7.726, -12.006], [-7.539, 7.893, -11.858], [-5.76, 10.377, -11.905], [-3.237, 3.803, -11.695], [-9.778, 9.578, -11.705], [3.679, 3.866, -11.439], [-7.684, 5.942, -10.332], [-3.85, 5.66, -10.298], [-0.004, 5.867, -10.256], [-0.137, 1.961, -10.182], [-7.694, 9.595, -10.204], [-1.953, 5.812, -8.912], [-5.767, 5.784, -8.93], [1.885, 1.932, -8.925], [-5.715, 9.713, -8.89], [-2.022, 1.932, -8.816], [-5.775, 7.735, -7.567], [-1.948, 7.741, -7.536], [-9.67, 7.757, -7.523], [1.923, 3.842, -7.512], [-1.95, 3.893, -7.504], [-11.612, 7.734, -6.157], [-3.871, 7.736, -6.156], [-7.718, 7.745, -6.173], [-0.01, 3.864, -6.149], [-3.883, 3.875, -6.153], [0.0, 1.935, -4.788], [-7.738, 5.804, -4.788], [-7.738, 9.673, -4.788], [0.0, 5.804, -4.788], [-3.869, 5.804, -4.788], [-5.804, 9.673, -3.42], [-1.935, 5.804, -3.42], [-5.804, 5.804, -3.42], [-9.673, 9.673, -3.42], [-1.935, 1.935, -3.42], [-9.673, 7.738, -2.052], [-5.804, 3.869, -2.052], [-5.804, 7.738, -2.052], [1.935, 3.869, -2.052], [-1.935, 3.869, -2.052], [-3.869, 7.738, -0.684], [0.0, 3.869, -0.684], [-3.869, 3.869, -0.684], [-7.738, 7.738, -0.684], [0.0, 0.0, -0.684], [-7.738, 5.804, 0.684], [0.0, 5.804, 0.684], [-3.869, 5.804, 0.684], [-7.738, 9.673, 0.684], [0.0, 1.935, 0.684], [-1.935, 5.804, 2.052], [-9.673, 9.673, 2.052], [-1.935, 1.935, 2.052], [-5.804, 5.804, 2.052], [-5.804, 9.673, 2.052], [-5.804, 3.869, 3.42], [1.935, 3.869, 3.42], [-1.935, 3.869, 3.42], [-5.804, 7.738, 3.42], [-9.673, 7.738, 3.42], [0.0, 3.869, 4.788], [-7.738, 7.738, 4.788], [0.0, 0.0, 4.788], [-3.869, 3.869, 4.788], [-3.869, 7.738, 4.788], [-0.012, 5.805, 6.132], [-7.701, 9.679, 6.173], [0.011, 1.925, 6.164], [-3.862, 5.799, 6.167], [-7.754, 5.816, 6.145], [-1.961, 1.946, 7.49], [-5.829, 5.832, 7.499], [-1.91, 5.779, 7.54], [-5.773, 9.668, 7.574], [-9.634, 9.679, 7.524], [-2.003, 7.769, 8.847], [1.833, 3.894, 8.877], [-9.629, 7.76, 8.949], [-1.91, 3.821, 8.903], [-5.76, 7.724, 8.945], [-3.916, 4.223, 10.091], [-0.059, 0.309, 10.161], [-7.636, 7.575, 10.418], [-3.866, 7.365, 10.359], [-0.019, 3.501, 10.383], [-9.092, 9.66, 10.631], [-6.398, 5.511, 11.203], [-0.688, 5.936, 11.891], [-3.6, 5.517, 12.053], [-6.655, 10.082, 12.126], [0.085, 1.732, 12.138], [2.098, 3.517, 13.023], [-7.043, 7.252, 13.527], [-3.898, 7.956, 13.314], [-1.974, 3.256, 13.362], [-2.038, 6.049, 14.394], [-7.785, 9.822, 14.693], [-10.432, 8.532, 14.905], [-4.706, 4.796, 14.819], [0.225, 5.154, 15.887], [-5.505, 9.126, 16.245], [-2.36, 3.785, 16.139], [-8.146, 7.742, 16.535], [-2.902, 6.546, 17.091], [-8.694, 10.45, 17.331], [-6.181, 6.117, 17.837], [-0.401, 2.182, 17.575], [-6.758, 8.86, 18.793], [-0.998, 4.875, 18.461], [-9.395, 7.501, 19.114], [-3.59, 3.5, 18.71], [1.28, 4.044, 20.181], [-4.42, 8.017, 20.199], [-1.316, 2.738, 20.308], [-7.027, 6.664, 20.544]]}}], "notes_on_the_results": {"notes": ["the search could add or remove atoms at the chemical potentials given, as if from a reservoir, and the interface energy includes what that gained; had the two crystals been their only source, with pure elements left over, the same cells would give 1.41 J/m², or less if those elements reacted in turn"]}, "run_times": ["structure search with the learned potential PET-MAD, 5 runs (127 to 173 atoms): 374 to 722 s each on 16 vCPUs (AMD EPYC, Intel Xeon).", "r²SCAN relaxation in our DFT code, 4 runs (127 to 173 atoms): 198 to 631 s each on 16 vCPUs (AMD EPYC, Intel Xeon).", "r²SCAN single point in our DFT code (173 atoms): 2,323 s on 16 vCPUs (Intel Xeon).", "r²SCAN single point in our DFT code, 3 runs (127 to 152 atoms): 100 to 207 s each on 16 vCPUs (Intel Xeon)."]}